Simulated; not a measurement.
{"formula": "FeHfCl6", "space_group": "C2/c", "property": "relaxed structure and formation energy", "method": {"name": "r²SCAN+U+rVV10 (U = 2.5 eV on Fe)", "program": "dft", "known_error": "On oxides and halides with a U in our tests, it missed measured formation enthalpies by 0.03 eV per atom and volumes by 2% on average. Its competing phases and elements may have used any of our builds. Put on one zero, their energies agreed within 0.13 meV per atom in nine of ten, but about one magnetic run in fifty ended in another state."}, "notes": ["The values with spin–orbit coupling rest on a further run, with no atom moved and the spins started along c. All the others leave it out.", "The hull is built from a list of measured and predicted phases of these elements, in the same method. Most of those were relaxed by a learned potential and then loosely by DFT, which in a few left the potential's cell as it was.", "The energies of the metals with a U, and of O₂, F₂ and Cl₂, each have a shift that is fitted to measured formation enthalpies.", "A label such as Cl1 counts that element's sites, in the structure's order.", "The crystal's structure is within 0.1 Å of space group P-31c.", "Through its 6 Cl, Fe shares edges with 3 Hf. Through its 6 Cl, Hf shares edges with 3 Fe.", "The formation energy is relative to Fe's fitted energy, hcp Hf and Cl₂'s fitted energy.", "In our tests on five chlorides and bromides, the gap in r²SCAN with a U was up to 1.5 eV too narrow.", "r²SCAN+U+rVV10 can choose the wrong magnetic order, or give one to a crystal that really has none.", "With a U, an order of the d orbitals can distort a crystal far more than it really does."], "caution": "Some of these results are doubtful; see the notes after them.", "structure": {"cell": {"a": 6.262, "b": 10.839, "c": 11.688, "beta": 90.21}, "sites": [["Fe", "4e", 0, 0.0005, 0.25], ["Hf", "4e", 0, 0.3363, 0.25], ["Cl", "8f", 0.1467, 0.1691, 0.3695], ["Cl", "8f", 0.1721, 0.4893, 0.3724], ["Cl", "8f", 0.1773, 0.1581, 0.8695]], "relaxed_in": "r²SCAN+U+rVV10 (U = 2.5 eV on Fe)", "before_relaxation": {"source": "a measured one from the Crystallography Open Database", "space_group": "P-31c", "cell": {"a": 6.274, "c": 11.779}, "sites": [["Fe", "2a", 0, 0, 0.25], ["Hf", "2c", "1/3", "2/3", 0.25], ["Cl", "12i", 0.0244, 0.3359, 0.1303]]}}, "values": {"formation_energy_eV_per_atom": -1.769, "energy_above_hull_meV_per_atom": 0, "band_gap_eV": 3.03, "gap_is_direct": false, "least_direct_gap_eV": 3.05, "density_g_per_cm3": 3.74, "volume_Å3_per_atom": 24.79, "magnetic_order": "antiferromagnetic", "kind_of_order_is_decided_in_this_method": false, "net_moment_μB_per_formula_unit": 0.0, "formation_energy_with_spin_orbit_eV_per_atom": -1.767, "band_gap_with_spin_orbit_eV": 3.02, "dimensions_of_bonding": 2, "is_polar": false, "nearest_neighbours_Å": {"Hf–Cl": 2.44, "Fe–Cl": 2.47}, "neighbours": {"Fe": "6 Cl (2 at 2.47, 2 at 2.48 and 2 at 2.51 Å) [FeCl₆ octahedron, angles 85 to 93°]", "Hf": "6 Cl (2 at 2.44 and 4 at 2.46 Å) [HfCl₆ octahedron, angles 85 to 94°]", "Cl1": "1 Hf at 2.46 Å and 1 Fe at 2.47 Å (Hf–Cl–Fe 95°)", "Cl2": "1 Hf at 2.44 Å and 1 Fe at 2.51 Å (Hf–Cl–Fe 93°)", "Cl3": "1 Hf at 2.46 Å and 1 Fe at 2.48 Å (Hf–Cl–Fe 94°)"}, "shortest_distances_of_other_pairs_Å": {"Fe–Hf": 3.6}, "lowest_mixture_of_other_formulas": [{"formula": "HfCl4", "space_group": "P2/c", "share_of_atoms": 0.625, "formation_energy_eV_per_atom": -2.079, "structure_is_from": "the Materials Project"}, {"formula": "FeCl2", "space_group": "C2/m", "share_of_atoms": 0.375, "formation_energy_eV_per_atom": -1.217, "structure_is_from": "the Materials Project"}], "energy_above_that_mixture_meV_per_atom": -13}, "measured": ["Measured at an unlisted temperature, in space group P-31c: a = 6.274 Å and c = 11.779 Å (Zhurnal Neorganicheskoi Khimii 38, 476, 1993; COD 1535690). The relaxed volume is 1.2% smaller. The relaxed crystal is less symmetric than the measured one: its cell's shape differs by strains of up to 0.4%, and its atoms are displaced by up to 0.04 Å.", "Measured on HfFeCl6 (P-31c): volume 25.10 Å³/atom (diffraction)."], "notes_on_the_results": {"notes": ["A learned potential took the relaxation's first steps, and DFT finished it. Its relaxation looked for no distortion of lower symmetry, except any that an order of spins or orbitals brings. A separate calculation of its harmonic phonons, in the same method, gave an imaginary mode. That may mean that the crystal would distort at 0 K, but in a metal or a magnet it can also be only an error of that calculation. These values are for the structure as given.", "The lowest orders that were compared lie within 1 meV per magnetic atom of each other, so in this method the crystal would order only below about 10 K, if at all, unless other pairs of spins couple more strongly.", "The crystal's relaxation began in space group P-31c with 16 atoms in the primitive cell, and didn't keep that symmetry.", "The strongest bonds, judged by their lengths, form layers, and the shortest contact between those is Cl–Cl at 3.65 Å.", "The magnetic order is undecided, since the lowest states are too close to rank with confidence.", "Occupations of the d shells' natural orbitals, out of 1 for each spin, with U = 2.5 eV on Fe: Fe, majority 1.00 × 5 and minority 0.99, 0.13, 0.10, 0.03 × 2.", "The electrons with a U may settle in several states, and this is the lowest that a search found in this cell. The orbitals with a U have less symmetry than the starting structure, and the atoms were free to follow.", "The band gap is indirect, from a point near k = (0.44, 0, −0.25) to a point near k = (0.58, 0, 0.17). At their nearest, the two edges' k-points lie 0.27 Å⁻¹ apart. The least direct gap lies at a point near k = (0.54, 0, −0.08). Here k is in the reciprocal axes of the conventional cell."]}, "run_times": {"relaxation_and_ground_state": ["r²SCAN+U+rVV10 single point (16 atoms, 32 k-points, spin-polarised): 50 s on 4 vCPUs (AMD EPYC).", "r²SCAN+U+rVV10 search for the lowest filling of the orbitals, 3 runs (16 atoms, 12 k-points, spin-polarised, light settings): 49 s to 13 min each on 4 vCPUs (AMD EPYC), summing to 22 min.", "r²SCAN+U+rVV10 single point, 8 runs (16 atoms): from 12 s (24 k-points, light settings) to 42 s (24 k-points, spin-polarised) on 4 vCPUs (AMD EPYC), summing to 3.9 min.", "r²SCAN+U+rVV10 single point, 12 runs (spin-polarised): from 10 s (16 atoms, 30 k-points, light settings) to 34 s (32 atoms, 16 k-points, light settings) on 16 vCPUs (AMD EPYC), summing to 3.7 min.", "r²SCAN+U+rVV10 relaxation, 5 runs (16 atoms, spin-polarised): from 18 s (24 k-points, 4 steps) to 51 s (108 k-points, 2 steps) on 16 vCPUs (AMD EPYC), summing to 2.6 min.", "r²SCAN+U+rVV10 single point with band energies, 4 runs (16 atoms, spin-polarised): from 17 s (16 k-points, bands at 14 k-points) to 50 s (108 k-points, bands at 46 k-points) on 16 vCPUs (AMD EPYC), summing to 2.5 min.", "r²SCAN+U+rVV10+SOC single point with band energies (16 atoms, 16 k-points, bands at 14 k-points): 2.4 min on 16 vCPUs (AMD EPYC).", "Together these used 4.7 vCPU-hours."]}}